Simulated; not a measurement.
{"material": "Ni₃Ga₇ with Pd on 1 of 6 Ni sites and In on 4 of 14 Ga sites", "family": "alloyed compounds of solder joints and wire bonds", "design": {"compound": "Ni3Ga7", "pad_additive": "Pd", "pad_percent": 10, "solder_additive": "In", "solder_percent": 30}, "formula": "Ni5PdGa10In4", "started_from": "a structure of the plain compound from a list of calculated crystals, which a learned potential may have relaxed", "space_group_of_that_start": "Im-3m", "method": "r²SCAN, at 0 K, with the cell and atoms relaxed and without spin–orbit coupling", "check_against_measurements": {"summary": "For plain compounds the change of volume passed its check against diffraction, where differences between two missed by 1.6 percentage points (root mean square, 106 crystals), or 2.1 for those of Fe and Co (19). So did an additive's effect on it in alloys without Fe or Co, missing by 0.8 in 10 series. The heat was compared with calorimetry on 52 crystals, and on 11 additions, whose effects it missed by 3.7 kJ for each mole of atoms, against a bar of 2.5, and the energy above rivals is unchecked.", "properties": {"change of volume": {"bar": "missed, with an error in an additive's effect of 1.01 percentage points in alloys with Fe or Co, the only ones that missed, against a bar of 1 and 1.7 for predicting no change", "least_change_taken_as_resolved": "2.2 percentage points"}, "heat of reaction": {"bar": "missed, with an error in a change of 11 kJ for each mole of atoms, against a bar of 8 and 27 for predicting no change", "least_change_taken_as_resolved": "11.1 kJ/mol of atoms"}}}, "warnings": "The compound is in the lowest of the ordered structures that were tried, which isn't always the one that is known, and it may form only when hot or under pressure. Most measured compounds of Cu, Ni, Fe and Co give out more heat than is calculated, so a positive heat needn't mean that one doesn't form. The rivals are the elements and a list of binary compounds, calculated in the same way, with no solid solutions or ternary compounds. Phonons aren't tested.", "volume_change_on_forming_from_the_solid_elements_percent": -10.62, "heat_of_formation_kJ_per_mole_of_atoms": -26.66, "energy_above_its_rivals_kJ_per_mole_of_atoms": 6.57, "rivals_lowest_mixture_by_shares_of_the_atoms": {"Ga": 0.125, "In": 0.083, "Ni2Ga3": 0.625, "Pd3In7": 0.167}, "largest_move_of_an_atom_on_relaxing_angstrom": 0.15, "largest_strain_of_the_cells_shape_percent": 1.7, "passes_the_test_of_stability": false, "test_of_stability": "On relaxing, no atom moves by over 0.6 Å and the cell's shape strains by at most 12%. The crystal also lies at most 5 kJ for each mole of atoms above its rivals, or, if the compound without additives already lies above its own rivals, at most 5 kJ more than that.", "volume_cubic_angstrom_per_atom": 16.29, "density_g_per_cm3": 7.933, "structure_before_relaxing": {"cell_angstrom": [[4.3375, -6.1341, 0.0], [4.3375, 6.1341, 0.0], [-4.3375, 0.0, 6.1341]], "symbols": ["Ga", "Ga", "In", "In", "In", "In", "Ga", "Ga", "Ga", "Ga", "Ga", "Ga", "Ga", "Ga", "Ni", "Ni", "Ni", "Ni", "Pd", "Ni"], "fractional_positions": [[0.5, 0.25, 0.75], [0.25, 0.5, 0.75], [0.75, 0.5, 0.25], [0.75, 0.25, 0.5], [0.25, 0.75, 0.5], [0.5, 0.75, 0.25], [0.0, 0.0, 0.67759], [0.0, 0.32241, 0.0], [0.32241, 0.0, 0.0], [0.67759, 0.67759, 0.67759], [0.67759, -0.0, -0.0], [0.32241, 0.32241, 0.32241], [-0.0, 0.67759, -0.0], [-0.0, -0.0, 0.32241], [0.0, 0.65074, 0.65074], [0.65074, 0.0, 0.65074], [0.34926, 0.0, 0.34926], [0.65074, 0.65074, 0.0], [0.34926, 0.34926, 0.0], [0.0, 0.34926, 0.34926]]}, "structure_after_relaxing": {"cell_angstrom": [[4.4068, -6.0848, -0.0009], [4.4068, 6.0848, -0.0009], [-4.4083, -0.0, 6.0759]], "symbols": ["Ga", "Ga", "In", "In", "In", "In", "Ga", "Ga", "Ga", "Ga", "Ga", "Ga", "Ga", "Ga", "Ni", "Ni", "Ni", "Ni", "Pd", "Ni"], "fractional_positions": [[0.50575, 0.2614, 0.73821], [0.2614, 0.50575, 0.73821], [0.75935, 0.49988, 0.24373], [0.76296, 0.25708, 0.51653], [0.25708, 0.76296, 0.51653], [0.49988, 0.75935, 0.24373], [-0.01875, -0.01875, 0.66984], [-0.01017, 0.3159, 0.00419], [0.3159, -0.01017, 0.00419], [0.67893, 0.67893, 0.67652], [0.68048, -0.00052, 0.00193], [0.31735, 0.31735, 0.32613], [-0.00052, 0.68048, 0.00193], [-0.00218, -0.00218, 0.31988], [0.00666, 0.65803, 0.6679], [0.65803, 0.00666, 0.6679], [0.33985, 0.00779, 0.34989], [0.64965, 0.64965, -0.01825], [0.33057, 0.33057, -0.01888], [0.00779, 0.33985, 0.34989]]}, "additives_sites": "One ordered arrangement, the lowest that the learned potential PET-MAD found on relaxing candidates. It also gave the starting volume.", "run_times": ["search of arrangements with the learned potential PET-MAD (20 atoms): 105 s on 16 vCPUs (AMD EPYC).", "r²SCAN relaxation of the cell, 2 runs (20 atoms): 558 to 1,061 s each on 16 vCPUs (AMD EPYC, Intel Xeon).", "r²SCAN bands in the DFT code (20 atoms): 84 s on 16 vCPUs (AMD EPYC)."]}